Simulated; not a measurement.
{"formula": "LaAu2Ga3", "space_group": "C2/m", "property": "electric field gradients and quadrupole couplings", "method": {"name": "r²SCAN", "program": "dft", "known_error": "These runs use's own PAW data, which differ from the ground state's."}, "notes": ["The gradients are for atoms at rest. Vzz is the tensor's principal value of largest size. A coupling is the size of eQVzz/h, for the isotope's tabulated quadrupole moment Q (Stone, IAEA, INDC(NDS)-0833, 2021). A site's number counts its element's sites in the structure's order.", "Spin–orbit coupling is left out, which can move the gradients at and beside Au. In our tests it moved some heavy elements' by next to nothing, and Bi's in Bi₂Se₃ by over half."], "caution": "Some of these results are doubtful; see the notes after them.", "structure": {"cell": {"a": 15.771, "b": 4.431, "c": 7.746, "beta": 113.2}, "sites": [["La", "4i", 0.1469, 0, 0.0977], ["Au", "4i", 0.175, 0, 0.6433], ["Au", "4i", 0.4824, 0, 0.8101], ["Ga", "4i", 0.0074, 0, 0.3447], ["Ga", "4i", 0.3194, 0, 0.5504], ["Ga", "4i", 0.3583, 0, 0.2118]], "relaxed_in": "r²SCAN", "starting_structure": "a calculated one from the Alexandria database"}, "values": {"sites": {"La": {"Vzz_1e21_V_per_m2": 5.52, "asymmetry": 0.02, "isotope": "139La", "quadrupole_coupling_size_MHz": 27.5, "highest_NQR_line_MHz": 5.89}, "Au1": {"Vzz_1e21_V_per_m2": 9.84, "asymmetry": 0.85, "Vzz_axis": "towards a neighbouring Ga", "isotope": "197Au", "quadrupole_coupling_size_MHz": 130, "highest_NQR_line_MHz": 72.5}, "Au2": {"Vzz_1e21_V_per_m2": 9.14, "asymmetry": 0.65, "Vzz_axis": "along c (towards a neighbouring Au)", "isotope": "197Au", "quadrupole_coupling_size_MHz": 121, "highest_NQR_line_MHz": 64.6}, "Ga1": {"Vzz_1e21_V_per_m2": -7.44, "asymmetry": 0.85, "isotope": "69Ga", "quadrupole_coupling_size_MHz": 30.7, "highest_NQR_line_MHz": 17.1}, "Ga2": {"Vzz_1e21_V_per_m2": -3.58, "asymmetry": 0.36, "isotope": "69Ga", "quadrupole_coupling_size_MHz": 14.8, "highest_NQR_line_MHz": 7.57}, "Ga3": {"Vzz_1e21_V_per_m2": 7.89, "asymmetry": 0.26, "isotope": "69Ga", "quadrupole_coupling_size_MHz": 32.6, "highest_NQR_line_MHz": 16.5}}}, "ground_state": {"method": "r²SCAN", "program": "dft", "energy_above_hull_meV_per_atom": 84, "magnetic_order": "none"}, "notes_on_the_results": {"notes": ["By Löwdin's projections in the DFT code, Au1's d orbitals hold 9.53 electrons, and dxy + dx²−y² − (dxz + dyz)/2 − dz² is −0.06, with z along the axis of Vzz; Au2's d orbitals hold 9.55 electrons, and dxy + dx²−y² − (dxz + dyz)/2 − dz² is −0.07, with z along the axis of Vzz. These counts move charge from anions to cations, so they compare only between sites with like neighbours, and to about 0.03 electron. A positive imbalance makes Vzz more positive, but uneven p orbitals, which aren't counted, often outweigh it.", "The gradient at Au1 and Au2 is less sure than the known error says. Those of linear gold(I) were 11 to 38% too small, and those of square-planar gold(III) up to 1.9 mm/s off, most of all where the measured one is near zero.", "At La, Ga1, Ga2 and Ga3, a coarser mesh of k-points may change the gradient by up to a quarter, or by 0.04 × 10²¹ V/m² where it is small.", "Where the asymmetry is near 1, Vzz's sign and axis say little.", "The remaining notes are on the crystal's structure and ground state.", "The crystal's relaxation moved far from the starting structure."]}, "run_times": {"this_property": ["r²SCAN single point with electric field gradients (12 atoms, 784 k-points): 82 s on 16 vCPUs (Intel Xeon).", "r²SCAN single point with electric field gradients on a coarser k-mesh as a check (12 atoms, 384 k-points): 84 s on 4 vCPUs (Intel Xeon).", "r²SCAN single point (12 atoms, 384 k-points): 33 s on 16 vCPUs (Intel Xeon).", "Together these used 36 vCPU-minutes."]}}